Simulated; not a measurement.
{"formula": "CuGaO2", "space_group": "R-3m", "property": "relaxed structure and ground state", "method": {"name": "r²SCAN+D3", "program": "dft", "in_general": "The crystal is relaxed with density functional theory in a plane-wave PAW code, using r²SCAN+D3, with spin. That is r²SCAN, a meta-GGA functional, with the D3(BJ) correction for dispersion forces. DFT starts from a learned potential's guess (PET-MAD or PET-OMat) where that lies near the starting structure, and from the starting structure too where the guess goes far. A few collinear magnetic orders are tried wherever a moment survives, and the relaxation keeps the starting symmetry unless such an order lowers it. All this is at 0 K, for perfectly ordered crystals, without zero-point energy, spin–orbit coupling or a Hubbard U. D3 adds an attraction between pairs of atoms, whose strength goes by their elements and their numbers of neighbours. It is used with Becke–Johnson damping and without its three-body term. D4 has one, but its pair terms differ too, since they depend on charges and have other fitted numbers. In the binding between layers, chains or molecules, that difference outweighed the triples in about half of 38 crystals that we compared. For some elements the pairs' strength can change abruptly with the number of neighbours, which put steps of up to 75 meV per atom in the energies of their measured crystals as we scaled the cells. Such steps turned up with Cr, Mn, Fe, Co, Ni, Ge, Mo, Tc, Ru, Pd, In, Sn, W, Re, Tl and Pb, though seldom with some of them.", "caveats": ["r²SCAN binds monovalent Cu in oxides too weakly against divalent Cu and the metal, by about 0.1 eV for each Cu atom in our test against measurement. So it makes Cu₂O unstable against CuO and Cu, though the real one is stable."]}, "notes": ["r²SCAN binds monovalent Cu in oxides too weakly against divalent Cu and the metal, by about 0.1 eV for each Cu atom in our test against measurement. So it makes Cu₂O unstable against CuO and Cu, though the real one is stable."], "structure": {"cell": {"a": 2.953, "c": 17.122}, "sites": [["Cu", "3a", 0, 0, 0], ["Ga", "3b", 0, 0, 0.5], ["O", "6c", 0, 0, 0.1078]], "relaxed_in": "r²SCAN+D3", "starting_structure": "a calculated one from the Materials Project", "before_relaxation": {"space_group": "R-3m", "cell": {"a": 2.971, "c": 17.187}, "sites": [["Cu", "3a", 0, 0, 0], ["Ga", "3b", 0, 0, 0.5], ["O", "6c", 0, 0, 0.1078]]}}, "values": {"volume_Å3_per_atom": 10.77, "density_g_per_cm3": 6.37, "formation_energy_eV_per_atom": -1.519, "band_gap_eV": 1.34, "least_direct_gap_eV": 2.25, "magnetic_order": "none"}, "notes_on_the_results": {"notes": ["Relaxed CuGaO₂: space group R-3m, 4 atoms in the primitive cell, 10.77 Å³ per atom, 6.37 g/cm³", "Neighbours: Cu has 2 O at 1.85 Å (180° apart). Ga has 6 O at 1.98 Å [GaO₆ octahedron, angles 84 to 96°]. O has 1 Cu at 1.85 Å and 3 Ga at 1.98 Å. The shortest Cu–Cu distance is 2.95 Å, Ga–Ga 2.95 Å and Cu–Ga 3.32 Å.", "Formation energy: −1.519 eV per atom, from fcc Cu (space group Fm-3m), α-Ga (space group Cmce) and O₂ molecules.", "Magnetism: no moments survive from a start with parallel spins.", "Band gap (r²SCAN+D3): 1.34 eV, indirect, from a point near k = (0.14, 0.43, 1) to Γ. The least direct gap is 2.25 eV, at Γ. Here k is in the reciprocal axes of the conventional cell."]}, "run_times": {"this_calculation": ["The learned potential PET-MAD, first guess at the structure, which DFT may not use (4 atoms): 10 s on 4 vCPUs (AMD EPYC).", "r²SCAN+D3 single point, 2 runs (4 atoms): 4 s (1,323 k-points) and 14 s (256 k-points, spin-polarised) on 4 vCPUs.", "r²SCAN+D3 relaxation (4 atoms, 256 k-points, 5 steps): 14 s on 4 vCPUs (Intel Xeon).", "r²SCAN+D3 single point with band energies, 2 runs (4 atoms, 256 k-points): 2 s (bands at 25 k-points) and 3 s (bands at 155 k-points) on 4 vCPUs (AMD EPYC).", "s-dftd3, D3 dispersion energies at several volumes (4 atoms): 1 s on 4 vCPUs (AMD EPYC).", "Together these used 3.2 vCPU-minutes."]}}